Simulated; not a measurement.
{"formula": "CsNaS", "space_group": "P4/nmm", "property": "phonon spectrum", "method": {"name": "harmonic phonons by finite displacements in r²SCAN+rVV10", "program": "The DFT code for the forces and phonopy 4.13 for the interpolation, with our own scripts for the force constants and sums", "known_error": "In our tests of r²SCAN on insulators without moments, the highest optical frequency at Γ, without any longitudinal shift, was typically 1.3% from the measured one (91 crystals) and the entropy at 298 K 1.2% (62), with nine in ten within about 6 and 4%, but one soft polar mode was 30% too low."}, "notes": ["The force constants are from frozen waves at 10 distinct wavevectors, on a superlattice that is at least 19 Å across.", "The LO–TO splitting is from Born charges and ε∞ found by perturbation theory with r²SCAN.", "The optical frequencies at Γ are without the shift of the longitudinal modes.", "The sums over the modes are given whether or not the crystal survives to each temperature, and leave out anharmonicity and thermal expansion.", "An instability between the calculated wavevectors could be missed, as could a weak one to a uniform strain.", "The Debye temperature is that of a Debye spectrum with the same mean frequency, and can lie far from the usual one, which rests on the sound waves.", "The dispersion's lines are in the reciprocal axes of the conventional cell, and run from Γ up to the wave that doubles the primitive cell. A point with * is interpolated, which is least sure for the lowest branches, and can make a real mode imaginary. At ζ = 0 the longitudinal modes have their shift for that direction.", "The remaining notes are on the crystal's structure and ground state.", "The gap in r²SCAN+rVV10 is typically 20 to 30% too narrow, by our tests."], "caution": "The crystal's structure or ground state is in some doubt; see the notes after the results.", "values": {"has_imaginary_modes": false, "highest_frequency_cm-1": 269, "optical_frequencies_at_gamma_cm-1": [56, 56, 71, 83, 83, 112, 145, 145, 159, 190, 198, 198, 216, 216, 223], "highest_longitudinal_frequency_at_gamma_cm-1": 269, "frequencies_at_zone_boundary_cm-1": {"Z": [31, 31, 41, 41, 56, 62, 85, 85, 113, 146, 146, 159, 198, 198, 202, 216, 216, 268], "M": [44, 44, 61, 61, 70, 70, 131, 131, 145, 145, 146, 146, 191, 191, 195, 195, 232, 232], "R": [48, 48, 51, 51, 60, 60, 118, 118, 123, 123, 180, 180, 197, 197, 207, 207, 215, 215], "A": [50, 50, 55, 55, 65, 65, 130, 130, 145, 145, 159, 159, 192, 192, 195, 195, 226, 226], "X": [50, 50, 53, 53, 67, 67, 118, 118, 125, 125, 177, 177, 188, 188, 207, 207, 222, 222]}, "dispersion_cm-1": {"(ζ, 0, 0)": {"ζ = 0": [0, 0, 0, 56, 56, 71, 83, 95, 112, 145, 145, 159, 190, 198, 216, 216, 223, 262], "ζ = 1/8*": [17, 19, 30, 56, 56, 67, 85, 101, 112, 143, 154, 160, 187, 199, 211, 216, 223, 259], "ζ = 1/4*": [35, 36, 50, 55, 56, 64, 92, 115, 115, 138, 163, 172, 182, 202, 203, 214, 217, 251], "ζ = 3/8*": [45, 51, 54, 54, 57, 68, 105, 119, 126, 129, 169, 179, 182, 201, 204, 208, 211, 238], "ζ = 1/2": [50, 50, 53, 53, 67, 67, 118, 118, 125, 125, 177, 177, 188, 188, 207, 207, 222, 222]}, "(ζ, ζ, 0)": {"ζ = 0": [0, 0, 0, 56, 56, 71, 83, 95, 112, 145, 145, 159, 190, 198, 216, 216, 223, 262], "ζ = 1/8*": [24, 25, 41, 53, 59, 66, 86, 109, 113, 150, 153, 160, 185, 197, 210, 210, 224, 258], "ζ = 1/4": [39, 47, 48, 58, 64, 67, 99, 118, 131, 156, 160, 164, 179, 195, 197, 199, 224, 248], "ζ = 3/8*": [44, 45, 59, 59, 68, 71, 117, 127, 142, 151, 154, 155, 186, 191, 194, 197, 228, 237], "ζ = 1/2": [44, 44, 61, 61, 70, 70, 131, 131, 145, 145, 146, 146, 191, 191, 195, 195, 232, 232]}, "(0, 0, ζ)": {"ζ = 0": [0, 0, 0, 56, 56, 71, 83, 83, 137, 145, 145, 159, 190, 198, 198, 216, 216, 269], "ζ = 1/8*": [9, 9, 17, 55, 55, 70, 83, 83, 133, 145, 145, 159, 192, 198, 198, 216, 216, 269], "ζ = 1/4*": [18, 18, 33, 51, 51, 69, 84, 84, 125, 145, 145, 159, 197, 198, 198, 216, 216, 269], "ζ = 3/8*": [26, 26, 45, 45, 47, 66, 85, 85, 117, 146, 146, 159, 198, 198, 201, 216, 216, 268], "ζ = 1/2": [31, 31, 41, 41, 56, 62, 85, 85, 113, 146, 146, 159, 198, 198, 202, 216, 216, 268]}}, "density_of_states": {"bin_width_cm-1": 20, "percent_of_modes": [0, 3, 21, 10, 2, 8, 8, 7, 8, 15, 10, 7, 2, 0]}, "mean_frequency_cm-1": 133, "mean_frequency_by_element_cm-1": {"Cs": 58, "Na": 174, "S": 166}, "debye_temperature_of_the_mean_frequency_K": 255, "widest_gap_cm-1": 12, "branch_groups": [{"branches": 6, "range_cm-1": [0, 71], "kinetic_energy_percent": {"Cs": 94}}, {"branches": 12, "range_cm-1": [83, 269], "kinetic_energy_percent": {"Na": 49, "S": 48}}], "zero_point_energy_meV_per_atom": 24.7, "vibrational_free_energy_meV_per_atom": {"50 K": 23, "100 K": 17, "200 K": -8, "298 K": -45, "600 K": -202, "1000 K": -469}, "vibrational_entropy_J_per_K_mol_atoms": {"50 K": 6.9, "100 K": 16.9, "200 K": 31.3, "298 K": 40.6, "600 K": 57.7, "1000 K": 70.3}, "isochoric_heat_capacity_J_per_K_mol_atoms": {"50 K": 10.4, "100 K": 18.1, "200 K": 22.8, "298 K": 23.9, "600 K": 24.7, "1000 K": 24.8}, "isochoric_specific_heat_at_298_K_J_per_g_K": 0.382, "mean_on_site_force_constant_N_per_m": {"Cs": 30, "Na": 44, "S": 56}, "rms_displacement_along_one_axis_at_298_K_Å": {"Cs": 0.149, "Na": 0.135, "S": 0.124}, "rms_displacement_along_one_axis_at_0_K_Å": {"Cs": 0.049, "Na": 0.069, "S": 0.06}, "rms_displacement_by_axis_at_298_K_Å": {"Cs": {"c": 0.145, "perpendicular to c": 0.151}, "Na": {"c": 0.142, "perpendicular to c": 0.132}, "S": {"c": 0.131, "perpendicular to c": 0.12}}}, "structure": {"origin_choice": 2, "cell": {"a": 4.763, "c": 7.806}, "sites": [["Cs", "2c", 0.25, 0.25, 0.3523], ["Na", "2a", 0.75, 0.25, 0], ["S", "2c", 0.25, 0.25, 0.8078]], "relaxed_in": "r²SCAN+rVV10", "starting_structure": "a measured one from the Crystallography Open Database"}, "ground_state": {"method": "r²SCAN+rVV10", "program": "dft", "energy_above_hull_meV_per_atom": 0, "magnetic_order": "none"}, "notes_on_the_results": {"notes": ["The zone's boundary is listed only where a wave doubles the cell. The softest mode there has 61% of its kinetic energy on Cs, 23% on S and 17% on Na, and moves the atoms mostly perpendicular to c.", "The remaining notes are on the crystal's structure and ground state.", "Learned potentials relaxed some other structures of this formula and put them higher, and DFT didn't calculate them, so one may still be lower."]}, "run_times": {"this_property": ["r²SCAN+rVV10 single point, 7 runs (6 atoms, 128 k-points): 10 to 17 s each on 4 vCPUs (AMD EPYC), summing to 1.7 min.", "r²SCAN+rVV10 single point, 30 runs: from 9 s (12 atoms, 64 k-points) to 21 s (24 atoms, 32 k-points) on 16 vCPUs (AMD EPYC), summing to 7.2 min.", "r²SCAN DFPT permittivity and Born charges with their ground state (6 atoms, 75 k-points, further k-points of its own for the field's response): 17 s on 4 vCPUs (AMD EPYC).", "phonopy, phonon spectrum and thermal properties from given force constants (6 atoms): 2 s on 4 vCPUs (Intel Xeon).", "phonopy, phonon density of states from given force constants (6 atoms): 2 s on 4 vCPUs (Intel Xeon).", "phonopy, phonon dispersion from given force constants (6 atoms): 2 s on 4 vCPUs (Intel Xeon).", "Together these used 2.1 vCPU-hours."]}}